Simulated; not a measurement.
{"formula": "Ca(SCN)2·2H2O", "space_group": "Pnma", "property": "large polarons", "method": {"name": "r²SCAN+rVV10, by Fröhlich's model and Feynman's solution of it, from the band masses, the Born charges and the vibrations at Γ, with the response to a field in r²SCAN", "program": "dft", "known_error": "In our tests on six simple semiconductors and halides, the electrons' coupling lay within 20% of the value that follows from measurements in five (listed by Devreese, arXiv:cond-mat/0004497) and was half of it in CuCl (whose measured phonon we took from memory), and holes, edges of d or f bands and compounds of Pb, Bi or Po weren't tested."}, "notes": ["Masses are in electron masses, at the polar phonons' energy from each band edge, and α is the Fröhlich coupling. The model leaves out short-range forces, which can trap a carrier whatever its α.", "The remaining notes are on the crystal's structure and ground state.", "The gap in r²SCAN+rVV10 is typically 20 to 30% too narrow, by our tests."], "caution": "Some of these results are doubtful; see the notes after them.", "values": {"electron_frohlich_coupling": 6.59, "electron_polaron_binding_meV": null, "electron_polaron_mass_m_e": null, "hole_frohlich_coupling": 7.18, "hole_polaron_binding_meV": null, "hole_polaron_mass_m_e": null, "mean_longitudinal_polar_phonon_meV": 36}, "structure": {"cell": {"a": 12.594, "b": 7.725, "c": 7.245}, "sites": [["Ca", "4c", 0.0456, 0.25, 0.0387], ["C", "4c", 0.1135, 0.25, 0.5727], ["C", "4c", 0.3679, 0.25, 0.0826], ["O", "8d", 0.103, 0.5523, 0.0662], ["N", "4c", 0.0644, 0.25, 0.7101], ["N", "4c", 0.4268, 0.25, 0.2074], ["H", "8d", 0.124, 0.5836, 0.1921], ["H", "8d", 0.1664, 0.5793, -0.0069], ["S", "4c", 0.1872, 0.25, 0.3868], ["S", "4c", 0.2823, 0.25, 0.9128]], "relaxed_in": "r²SCAN+rVV10", "starting_structure": "a measured one from the Crystallography Open Database"}, "ground_state": {"method": "r²SCAN+rVV10", "program": "dft", "energy_above_hull_meV_per_atom": 145, "magnetic_order": "none"}, "notes_on_the_results": {"notes": ["ε∞ is 2.89 and ε₀ is 6.18, and 1/ε∞ − 1/ε₀, as a mean over directions, is 0.187. The longitudinal polar modes that screen most lie between 16 and 88 meV. One mean stands for them only roughly.", "Electrons, at Γ: the conductivity mass is 2.6, and α uses ⟨√m⟩² = 3.0. Summed over the polar modes, α is 6.59, and with a mean phonon of 36 meV the length √(ħ/2mω) is 5.9 Å. The polaron is bound by 270 meV, and its mass is 190. With the band's anisotropy, the coupling is taken to add to the polaron's mass as α = 9.27 would in a round band. By direction and band, the masses run from about 1.1 to 8.7 or more, so one mass stands for them only roughly. The polaron's binding and mass count as no value, since so strongly coupled a carrier may well trap itself and hop, which a large polaron's model doesn't describe.", "Holes, at Γ: the conductivity mass is 2.2, and α uses ⟨√m⟩² = 4.0. Summed over the polar modes, α is 7.18, and with a mean phonon of 36 meV the length √(ħ/2mω) is 5.1 Å. The polaron is bound by 305 meV, and its mass is 670. With the band's anisotropy, the coupling is taken to add to the polaron's mass as α = 12.19 would in a round band. By direction and band, the masses run from about 0.82 to 26 or more, so one mass stands for them only roughly. The polaron's binding and mass count as no value, since so strongly coupled a carrier may well trap itself and hop, which a large polaron's model doesn't describe.", "The lowest vibration at Γ, at 15 cm⁻¹, is too near zero to tell whether the crystal would distort."]}, "run_times": {"this_property": ["r²SCAN+rVV10 finite-difference Γ-point phonons with their ground state (52 atoms, 18 k-points): 8.0 min on 16 vCPUs (Intel Xeon).", "r²SCAN DFPT permittivity and Born charges with their ground state (52 atoms, 18 k-points, further k-points of its own for the field's response): 35 s on 16 vCPUs (Intel Xeon).", "r²SCAN+rVV10 single point with band energies, 2 runs (52 atoms, 18 k-points): 20 s (bands at 5 k-points) and 32 s (bands at 56 k-points) on 16 vCPUs (Intel Xeon).", "Together these used 2.5 vCPU-hours."]}}